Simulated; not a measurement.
{"formula": "Au2ZnSn2", "space_group": "P2_1/m", "property": "Mössbauer parameters", "of": {"nucleus": "119Sn"}, "method": {"name": "r²SCAN", "program": "dft", "known_error": "In our tests its isomer shifts missed 27 measured ones by 0.12 mm/s on average, and its splittings were typically a quarter off, and too large for tin(II)."}, "notes": ["The parameters are for atoms at rest. Velocities are for the γ ray of 23.87 keV. The splitting has the sign of eQVzz, for the excited level's tabulated quadrupole moment Q of −132 mb (Stone, IAEA, INDC(NDS)-0833, 2021). A site's number counts its element's sites in the structure's order.", "The isomer shift is against CaSnO₃ or SnO₂, from the density at the nucleus by a straight line that is fitted to the measured shifts of 27 sites. How well it ranks similar crystals hasn't been tested.", "Spin–orbit coupling is left out, which can move the gradients at and beside Au and Sn. In our tests it moved some heavy elements' by next to nothing, and Bi's in Bi₂Se₃ by over half."], "structure": {"cell": {"a": 5.831, "b": 4.111, "c": 8.783, "beta": 92.19}, "sites": [["Au", "2e", 0.0647, 0.25, 0.2323], ["Au", "2e", 0.2831, 0.25, 0.6622], ["Zn", "2e", 0.0876, 0.25, 0.9311], ["Sn", "2e", 0.5222, 0.25, 0.1428], ["Sn", "2e", 0.7437, 0.25, 0.57]], "relaxed_in": "r²SCAN", "starting_structure": "a calculated one from the Alexandria database"}, "values": {"sites": {"Sn1": {"isomer_shift_mm_per_s": 2.56, "quadrupole_splitting_mm_per_s": 0.12, "Vzz_1e21_V_per_m2": -1.44, "asymmetry": 0.33, "Vzz_axis": "at 88° to its shortest bond (to Au)"}, "Sn2": {"isomer_shift_mm_per_s": 2.52, "quadrupole_splitting_mm_per_s": -0.5, "Vzz_1e21_V_per_m2": 5.85, "asymmetry": 0.49, "Vzz_axis": "at 21° to its shortest bond (to Au)"}}, "mean_isomer_shift_mm_per_s": 2.54}, "ground_state": {"method": "r²SCAN", "program": "dft", "energy_above_hull_meV_per_atom": 80, "magnetic_order": "none"}, "notes_on_the_results": {"notes": ["At Sn1, a coarser mesh of k-points changes the quadrupole splitting by 0.01 mm/s.", "By Löwdin's projections, Sn1's valence shell holds 1.72 s and 2.73 p electrons, of which the p orbital along the axis of Vzz holds 0.89 electrons, and the two across it 0.92 each on average; Sn2's valence shell holds 1.75 s and 2.67 p electrons, of which the p orbital along the axis of Vzz holds 0.83 electrons, and the two across it 0.92 each on average. These counts move charge from anions to cations, so they compare only between sites with like neighbours, and to about 0.03 electron. In our tests an imbalance of under 0.2 electron followed the gradient poorly. In a few test crystals an s electron was worth about +3.6 mm/s of shift, and a p electron −0.4."]}, "run_times": {"this_property": ["r²SCAN single point with electric field gradients, 2 runs (10 atoms): 22 s (880 k-points) and 47 s (1,960 k-points) on 16 vCPUs (AMD EPYC).", "r²SCAN single point (10 atoms, 384 k-points): 17 s on 16 vCPUs (AMD EPYC).", "Together these used 23 vCPU-minutes."]}}